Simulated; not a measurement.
{"formula": "Ni2V2O7", "space_group": "C2/m", "property": "lattice thermal conductivity", "of": {"temperature_K": 300}, "method": {"name": "the phonons' Boltzmann equation with three-phonon, four-phonon and isotope scattering but none by spins, and wave-like tunnelling between branches, on forces from r²SCAN+U", "program": "The DFT code, phono3py 4.13 and FourPhonon 1.3, with our own scripts for the force constants", "known_error": "In our tests near 300 K, some in PBEsol, crystals that were too anharmonic for this method or had imaginary modes came out at 0.3 to 4 times the measured value."}, "notes": ["The crystal is taken as perfectly ordered, and any mixing of its elements on one kind of site, as in a solid solution, would usually lower the conductivity, and greatly if their masses differ widely.", "The forces are those of the antiferromagnetic state that was calculated, at 0 K. Heat that the spins carry is left out, and so is their scattering of phonons. That scattering would lower the lattice's part, above all where the spins are disordered. In our test at 300 K, MnF₂, MnO and MnTe, and NiO and Fe₂O₃ with a U, came out at 0.7 to 1.4 times their measured conductivities, but Cr₂O₃ at 3.4 times.", "An element's sites are numbered in the order in which the structure lists them.", "Wavevectors q are in the reciprocal axes of the conventional cell. After ≡ comes the shortest equivalent one.", "The remaining notes are on the crystal's structure and ground state.", "In our tests on oxides of divalent Mn or Ni, the gap in r²SCAN with a U was mostly too narrow, by up to 1.8 eV.", "r²SCAN+U can choose the wrong magnetic order, or give one to a crystal that really has none."], "caution": "Some of these results are doubtful; see the notes after them.", "structure": {"cell": {"a": 6.245, "b": 8.577, "c": 4.94, "beta": 101.1}, "sites": [["Ni", "4g", 0, 0.317, 0], ["V", "4i", 0.249, 0, 0.3936], ["O", "2c", 0, 0, 0.5], ["O", "4i", 0.4181, 0, 0.7247], ["O", "8j", 0.2311, 0.1675, 0.2061]], "relaxed_in": "r²SCAN+U (U = 2.4 eV on Ni and 1 eV on V)", "starting_structure": "a calculated one from the Open Quantum Materials Database"}, "values": {"conductivity_W_per_m_K": null}, "ground_state": {"method": "r²SCAN+U", "program": "dft", "energy_above_hull_meV_per_atom": 51, "magnetic_order": "antiferromagnetic"}, "notes_on_the_results": {"notes": ["The conductivity isn't settled, since at 300 K the calculated widths of its phonons are on average 8.0% of their frequencies, and we trust this perturbation theory only up to 8%. The fitted force constants give no imaginary phonon.", "The solution itself came to 2.69 W/(m K), as a mean over directions. That and the figures below may be far off, and count as no values. In our tests, crystals that were too anharmonic mostly came out at 0.4 to 0.9 times their measured conductivities, but CuI at 4 times. The force constants were fitted to the forces in 64 randomly displaced supercells, with Born charges found by perturbation theory with PBEsol+U, on the crystal as relaxed in that, with a U of 6.2 eV on Ni and 2.4 eV on V.", "By direction, the solution came to 2.98 W/(m K) along a, 2.33 along b and 2.77 along c.", "The heat capacity is 2.63 MJ/(m³ K). In displacements as large as classical thermal motion's, the cubic forces are 15% of the harmonic ones. The strongest bonds set that figure, which says little of a loosely held atom. Over all the modes, most of which carry little heat, the phonons' widths are on average 8.0% of their frequencies. Four-phonon collisions make 20% of the scattering of those that carry the heat.", "Half of the heat is carried by phonons below 68 cm⁻¹, and nine tenths below 315, in a spectrum that reaches 1014 and whose widest gap runs from 497 to 625. Half is carried by free paths of over 9.5 nm, in modes that hold 0.76% of the heat capacity. Half is carried by phonons that are faster than 3.2 km/s, and half by those that live longer than 2.8 ps. These medians follow whichever modes still carry the heat, so more scattering can raise them.", "By frequency, in steps of 100 cm⁻¹ from zero, the shares of the heat are 65, 19, 6, 3, 1, 0 and 1%, with 5% above 700. By branch, counted from the lowest at each wavevector, the first 6 carry 19, 26, 24, 3, 4 and 2%, and the other 27 together 22%.", "These are the 8 modes with the largest shares of the heat on this mesh of 990 wavevectors, each with its number of equivalent wavevectors, its frequency, speed and lifetime, and their joint share: branch 3 at q = (0, 0, 1/11), ×2, 44 cm⁻¹, 6.9 km/s, 15 ps, 3.7%; branch 3 at q = (0, 1/5, 0), ×2, 49 cm⁻¹, 6.0 km/s, 12 ps, 3.2%; branch 2 at q = (0, 0, 1/11), ×2, 23 cm⁻¹, 3.6 km/s, 44 ps, 3.0%; branch 3 at q = (0, 1/5, 1/11), ×4, 68 cm⁻¹, 6.4 km/s, 6.6 ps, 2.9%; branch 2 at q = (1/9, 0, −1/11), ×2, 28 cm⁻¹, 3.5 km/s, 45 ps, 2.8%; branch 1 at q = (0, 1/5, 1/11), ×4, 29 cm⁻¹, 3.0 km/s, 26 ps, 2.6%; branch 1 at q = (0, 1/5, 0), ×2, 24 cm⁻¹, 3.1 km/s, 28 ps, 2.0%; branch 3 at q = (1/9, 1/5, 0), ×4, 64 cm⁻¹, 6.3 km/s, 4.3 ps, 1.9%. The modes nearest Γ also stand for the longer waves that the mesh misses, so their shares, and those of the lowest frequencies, depend on the mesh. The four-phonon rates are sampled at random, so the lifetime and share of a mode that is scattered mostly that way can be far off.", "It would be 24% higher without four-phonon scattering, the same with one isotope of each element, and the same by relaxation times. Tunnelling between modes gives 25% of it, or 0.67 W/(m K), which is left out of the shares of the heat above. Our own correction for the longest sound waves, which phono3py's mesh samples poorly, gives 11% of the conductivity. In grains of 100 nm, whose walls scatter every phonon, it is 2.27 W/(m K), or 84% as much. That includes 0.67 W/(m K) of tunnelling, which was calculated again with the walls' scattering added to the modes' widths. Of the heat in those grains, tunnelling aside, half is carried below 86 cm⁻¹ and nine tenths below 378, and the lowest three branches carry 61%. With tunnelling, the conductivity within such a grain is 2.72 W/(m K) along a, 1.90 along b and 2.21 along c. Tunnelling isn't calculated again for the mean values without four-phonon scattering and with one isotope of each element, but is held at 0.67 W/(m K).", "By the fitted force constants, the lowest optical mode at Γ is 89 cm⁻¹, with 57% of its kinetic energy on O (39% on O2 and 13% on O1) and 39% on V; and the lowest mode of the waves that double the cell, at q = (1, 0, 1/2) ≡ (0, 1, 1/2), is 57 cm⁻¹, with 64% of its kinetic energy on O (32% on O3 and 31% on O1), 21% on Ni and 15% on V. A mode can be low because its atoms are heavy, so these shares needn't show which atom is held most loosely.", "At 300 K its phonons are strongly damped. Heat then also shifts their frequencies, which is left out, and can change the value by a third or more.", "A separate calculation of its harmonic spectrum, by frozen waves, found no imaginary mode at its own wavevectors.", "The remaining notes are on the crystal's structure and ground state.", "The crystal lies 51 meV per atom above another structure of this formula, a measured one (COD 9007601) in space group P2_1/c."]}, "run_times": {"this_property": ["Drawing of randomly displaced supercells: 2 s on 4 vCPUs (AMD EPYC).", "r²SCAN+U single point, 68 runs (spin-polarised): from 19 s (88 atoms, 2 k-points) to 2.1 min (110 atoms, 2×2×2 k-mesh) on 16 vCPUs, summing to 57 min.", "PBEsol+U single point (22 atoms, 45 k-points, spin-polarised): 11 s on 4 vCPUs (AMD EPYC).", "PBEsol+U single point (22 atoms, 147 k-points, spin-polarised): 16 s on 16 vCPUs (AMD EPYC).", "PBEsol+U relaxation (22 atoms, 45 k-points, spin-polarised, 6 steps): 14 s on 16 vCPUs (AMD EPYC).", "PBEsol+U single point with band energies, 3 runs (22 atoms, 147 k-points, spin-polarised): from 18 s (bands at 26 k-points) to 26 s (bands at 91 k-points) on 16 vCPUs, summing to 63 s.", "PBEsol+U DFPT permittivity and Born charges with their ground state (22 atoms, 75 k-points, 144-point k-mesh for the field's response in a reduced basis, spin-polarised): 5.8 min on 16 vCPUs (AMD EPYC).", "phono3py and FourPhonon, phonon Boltzmann transport with three-phonon scattering and randomly sampled four-phonon processes, after a fit of force constants to given forces (11 atoms, 990 three-phonon q-points): 7.7 min on 16 vCPUs (Intel Xeon).", "Together these used 19 vCPU-hours."]}}